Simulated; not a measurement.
{"formula": "Sr2MgPt4As3", "space_group": "P-4m2", "property": "relaxed structure and formation energy", "method": {"name": "r²SCAN", "program": "our DFT code", "known_error": "On compounds other than oxides and halides in our tests, it missed measured formation enthalpies by 0.06 eV per atom and volumes by 1.6% on average. Its competing phases and elements may have used any of our builds. Put on one zero, their energies agreed within 0.13 meV per atom in nine of ten, but about one magnetic run in fifty ended in another state."}, "notes": ["A learned potential took the relaxation's first steps, and DFT finished it. No distortion of lower symmetry was looked for, except any that an order of spins or orbitals brings, so the crystal may be unstable against one.", "The values with spin–orbit coupling rest on a further run, with no atom moved. All the others leave it out. In our tests on six compounds, our DFT code and VASP differed by 0.01 eV per atom on average in the coupling's effect on the formation energy.", "The hull is built from a list of measured and predicted phases of these elements, in the same method. Most of those were relaxed by a learned potential and then loosely by DFT, which in a few left the potential's cell as it was.", "In our tests the cohesive energies of 22 transition metals missed by 0.4 eV per atom on average, and a compound carries its elements' errors in proportion.", "The states at the Fermi level are averaged over about 0.1 eV.", "A label such as Pt1 counts that element's sites, in the structure's order.", "Our list of phases has no other structure of this formula, so none was compared."], "values": {"formation_energy_eV_per_atom": -0.871, "energy_above_hull_meV_per_atom": 123, "cohesive_energy_eV_per_atom": 4.53, "band_gap_eV": 0.0, "states_at_fermi_level_per_eV_per_atom": 0.47, "unenhanced_sommerfeld_coefficient_mJ_per_K2_per_mol_of_atoms": 1.11, "density_g_per_cm3": 9.98, "volume_Å3_per_atom": 20.04, "magnetic_order": "none", "formation_energy_with_spin_orbit_eV_per_atom": -0.844, "band_gap_with_spin_orbit_eV": 0.0, "states_at_fermi_level_with_spin_orbit_per_eV_per_atom": 0.48, "dimensions_of_bonding": 3, "is_polar": false, "nearest_neighbours_Å": {"Pt–As": 2.48, "Mg–Pt": 2.61, "Sr–As": 3.32}, "neighbours": {"Sr": "6 As (4 at 3.32 and 2 at 3.48 Å), 8 Pt at 3.35 Å and 2 Mg at 3.48 Å [1 more As at 3.87 Å]", "Mg": "4 Pt at 2.61 Å and 4 As at 3.09 Å", "Pt1 and Pt2": "4 As at 2.57 Å and 4 Pt at 3.09 Å [PtAs₄ tetrahedron, angles 106 to 117°]", "Pt3": "3 As (1 at 2.48 and 2 at 2.61 Å) and 2 Mg at 2.61 Å [PtAs₃, flat, with angles of 114 and 123°]", "As1": "4 Pt at 2.61 Å, 4 Mg at 3.09 Å and 4 Sr at 3.48 Å [distorted AsPt₄Mg₄Sr₄ cuboctahedron]", "As2": "5 Pt (1 at 2.48 and 4 at 2.57 Å) and 4 Sr at 3.32 Å"}, "lowest_mixture_of_other_formulas": [{"formula": "SrPtAs", "space_group": "I4_1md", "share_of_atoms": 0.54, "formation_energy_eV_per_atom": -1.164, "structure_is_from": "Alexandria"}, {"formula": "SrPt4As6", "space_group": "C2/c", "share_of_atoms": 0.22, "formation_energy_eV_per_atom": -0.769, "structure_is_from": "the Materials Project"}, {"formula": "MgPt", "space_group": "P4/mmm", "share_of_atoms": 0.16, "formation_energy_eV_per_atom": -0.912, "structure_is_by_analogy": true}, {"formula": "MgPt3", "space_group": "Pm-3m", "share_of_atoms": 0.08, "formation_energy_eV_per_atom": -0.625, "structure_is_from": "the Materials Project"}], "energy_above_that_mixture_meV_per_atom": 123}, "structure": {"cell": {"a": 4.375, "c": 10.471}, "sites": [["Sr", "2g", 0, 0.5, 0.258], ["Mg", "1a", 0, 0, 0], ["Pt", "1c", 0.5, 0.5, 0.5], ["Pt", "1d", 0, 0, 0.5], ["Pt", "2g", 0, 0.5, 0.8649], ["As", "1b", 0.5, 0.5, 0], ["As", "2g", 0, 0.5, 0.628]], "relaxed_in": "r²SCAN", "before_relaxation": {"source": "a calculated one from the Alexandria database", "space_group": "P-4m2", "cell": {"a": 4.424, "c": 10.521}, "sites": [["Sr", "2g", 0, 0.5, 0.2576], ["Mg", "1a", 0, 0, 0], ["Pt", "1c", 0.5, 0.5, 0.5], ["Pt", "1d", 0, 0, 0.5], ["Pt", "2g", 0, 0.5, 0.8651], ["As", "1b", 0.5, 0.5, 0], ["As", "2g", 0, 0.5, 0.6274]]}}, "notes_on_the_results": {"notes": ["Through its 6 As, Sr shares faces with 2 Sr, edges with 2 Sr, 2 Mg and 9 Pt, and corners with 8 Sr (Sr–As–Sr 127 to 138°), 4 Mg and 10 Pt. Through its 4 As, Mg shares edges with 4 Sr, 4 Mg and 4 Pt, and corners with 8 Sr, 4 Mg (Mg–As–Mg 180°) and 8 Pt. Through their 4 As, Pt1 and Pt2 each share edges with 4 Sr and 4 Pt, and corners with 8 Sr and 8 Pt (Pt–As–Pt 117 to 121°). Through its 3 As, Pt3 shares edges with 5 Sr and 2 Mg, and corners with 2 Sr, 4 Mg and 10 Pt (Pt–As–Pt 107 to 121°).", "The formation energy is relative to fcc Sr (ferromagnetic in r²SCAN, unlike the real metal; the moments lower that metal by about 8 meV per Sr atom), hcp Mg, fcc Pt and black As (not its usual form).", "No lower state came from starting with parallel or opposed spins."]}, "run_times": {"relaxation_and_ground_state": ["The learned potential PET-MAD, first guess at the structure, which DFT may not use (10 atoms): 12 s on 4 vCPUs (Intel Xeon).", "Our DFT code, r²SCAN single point, 9 runs (10 atoms): from 18 s (192 k-points, light settings) to 42 s (432 k-points) on 4 vCPUs (Intel Xeon), summing to 4.5 min.", "Our DFT code, r²SCAN single point, 3 runs (20 atoms, spin-polarised, light settings): from 37 s (96 k-points) to 75 s (128 k-points) on 16 vCPUs (Intel Xeon), summing to 2.6 min.", "Our DFT code, r²SCAN relaxation (10 atoms, 196 k-points, 5 steps): 20 s on 16 vCPUs (Intel Xeon).", "Our DFT code, r²SCAN single point with band energies (10 atoms, 256 k-points, bands at 115 k-points): 28 s on 16 vCPUs (Intel Xeon).", "Our DFT code, r²SCAN single point with density of states (10 atoms, 147 k-points, 1,176-point k-mesh for the density of states): 23 s on 16 vCPUs (Intel Xeon).", "Our DFT code, r²SCAN+SOC single point with density of states (10 atoms, 147 k-points, 1,176-point k-mesh for the density of states): 86 s on 16 vCPUs (Intel Xeon).", "Together these used 1.7 vCPU-hours."]}}